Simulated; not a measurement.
{"formula": "Bi3ScSe6", "space_group": "P2_1/m", "property": "Seebeck coefficient against doping and temperature", "of": {"carriers": "holes"}, "method": {"name": "Boltzmann equation at a constant relaxation time, on r²SCAN's bands with spin–orbit coupling and without rVV10", "program": "The DFT code and BoltzTraP2 26.3.1", "known_error": "In our tests on 18 doped crystals with gaps under 1 eV in r²SCAN, it missed 76 measured coefficients by 24 μV/K in the median, and nine in ten by under 100. Our checks add no k-points between the lines that a note describes, so a value can occasionally be off by several times what they show, above all where many bands cross near an edge, as in a supercell."}, "notes": ["The undoped values hang on the gap, and the coefficient above all on the assumption that electrons and holes have the same relaxation time. At 300 K they hold only for a perfect crystal, since a real one's defects can outnumber so few carriers.", "Each mass is that of one parabolic band with as many holes and the same conductivity or Seebeck coefficient. Those are of the holes alone, and count the undoped crystal's own among them.", "The values without an axis are for grains of all orientations side by side. In so low a symmetry the axes are the conductivity's principal ones, which are found anew at each doping and temperature.", "While one sign of carrier conducts, the coefficient depends on how the relaxation time changes with energy, and not on its length. The second set of values has scattering in proportion to the density of states, which in doped crystals missed measurements by more, nearly always falling short, and sometimes had the wrong sign.", "The highest power factor is sought among the dopings of 10¹⁷ to 10²¹ per cm³ that give the coefficient the carriers' own sign, and leave the Fermi level within 0.5 eV of the gap.", "Doping only moves the Fermi level in the static crystal's bands, which is crude at 10²¹ per cm³. Phonon drag and polarons are left out, and whether the crystal can be so doped or so heated isn't calculated.", "The remaining notes are on the crystal's structure and ground state.", "The ground state's band edges weren't searched for again with spin–orbit coupling, so its gap with that may be too wide. The ground state's two gaps alone don't show whether spin–orbit coupling has inverted the bands.", "Without spin–orbit coupling, the gap in r²SCAN+rVV10 of a compound of Pb, Bi or Po can be far wider than the real one, as it is in PbTe and Bi₂Te₃.", "With spin–orbit coupling a gap in r²SCAN+rVV10 is usually too narrow, unless the bands are inverted, so it needn't be nearer the real one than the gap without."], "caution": "Some of these results are doubtful; see the notes after them.", "values": {"net_doping_per_cm3": [1e+18, 1e+19, 1e+20, 1e+21], "seebeck_coefficient_microvolt_per_K": {"300 K": [491, 296, 119, 26], "600 K": [-45, 307, 187, 68], "900 K": [-92, 1, 215, 99]}, "seebeck_coefficient_with_scattering_by_density_of_states_microvolt_per_K": {"300 K": [439, 246, 73, 10], "600 K": [-95, 241, 133, 25], "900 K": [-122, -53, 148, 48]}, "seebeck_coefficient_by_axis_microvolt_per_K": {"best conducting": {"300 K": [483, 287, 109, 54], "600 K": [-347, 341, 160, 95], "900 K": [-283, -247, 275, 123]}, "second": {"300 K": [509, 314, 140, -55], "600 K": [329, 370, 233, -12], "900 K": [32, 134, 190, 27]}, "third": {"300 K": [489, 296, 115, -1], "600 K": [79, 128, 168, 66], "900 K": [191, 230, 122, 109]}}, "conductivity_over_relaxation_time_1e18_per_ohm_m_s": {"300 K": [0.029, 0.29, 2.6, 9.8], "600 K": [0.13, 0.25, 2.0, 11], "900 K": [0.68, 0.65, 1.7, 11]}, "conductivity_over_relaxation_time_by_axis_1e18_per_ohm_m_s": {"best conducting": {"300 K": [0.049, 0.49, 4.1, 20], "600 K": [0.17, 0.35, 2.9, 21], "900 K": [1.0, 0.81, 2.2, 21]}, "second": {"300 K": [0.022, 0.22, 2.2, 6.3], "600 K": [0.1, 0.24, 2.2, 7.3], "900 K": [0.61, 0.64, 2.1, 7.2]}, "third": {"300 K": [0.015, 0.15, 1.4, 2.6], "600 K": [0.1, 0.15, 0.99, 3.6], "900 K": [0.42, 0.51, 0.86, 4.0]}}, "undoped_seebeck_coefficient_microvolt_per_K": {"300 K": -227, "600 K": -141, "900 K": -102}, "undoped_seebeck_coefficient_with_scattering_by_density_of_states_microvolt_per_K": {"300 K": -354, "600 K": -170, "900 K": -129}, "undoped_seebeck_coefficient_by_axis_microvolt_per_K": {"best conducting": {"300 K": -622, "600 K": -384, "900 K": -285}, "second": {"300 K": 419, "600 K": -28, "900 K": 20}, "third": {"300 K": -104, "600 K": 283, "900 K": 184}}, "undoped_conductivity_over_relaxation_time_1e18_per_ohm_m_s": {"300 K": 0.0014, "600 K": 0.13, "900 K": 0.69}, "undoped_conductivity_over_relaxation_time_by_axis_1e18_per_ohm_m_s": {"best conducting": {"300 K": 0.0021, "600 K": 0.2, "900 K": 1.0}, "second": {"300 K": 0.0011, "600 K": 0.099, "900 K": 0.61}, "third": {"300 K": 0.00087, "600 K": 0.09, "900 K": 0.41}}, "undoped_carriers_of_each_sign_per_cm3": {"300 K": 1.7e+16, "600 K": 2.1e+18, "900 K": 1.4e+19}, "fermi_level_below_the_valence_band_top_eV": {"300 K": [-0.09, -0.02, 0.06, 0.26], "600 K": [-0.18, -0.11, 0.02, 0.25], "900 K": [-0.19, -0.17, -0.03, 0.23]}, "conductivity_mass_in_electron_masses": {"300 K": [0.97, 0.98, 1.1, 2.9], "600 K": [1.3, 1.3, 1.4, 2.7], "900 K": [1.6, 1.6, 1.7, 2.7]}, "seebeck_mass_in_electron_masses": {"300 K": [0.98, 0.98, 0.96, 0.85], "600 K": [0.95, 0.95, 0.93, 1.2], "900 K": [0.98, null, 0.98, 1.2]}, "highest_power_factor_over_relaxation_time_1e10_W_per_m_K2_s": {"300 K": 3.9, "600 K": 7.2, "900 K": 11}, "doping_at_that_power_factor_per_cm3": {"300 K": 6e+19, "600 K": 1e+20, "900 K": 3e+20}, "seebeck_coefficient_at_that_power_factor_microvolt_per_K": {"300 K": 156, "600 K": 170, "900 K": 150}, "gap_of_these_bands_eV": 0.37}, "structure": {"cell": {"a": 11.998, "b": 4.002, "c": 11.853, "beta": 106.01}, "sites": [["Bi", "2e", 0.018, 0.25, 0.3062], ["Bi", "2e", 0.4102, 0.25, 0.8518], ["Bi", "2e", 0.6626, 0.25, 0.5791], ["Sc", "2e", 0.8193, 0.25, 0.9659], ["Se", "2e", 0.0402, 0.25, 0.9043], ["Se", "2e", 0.2102, 0.25, 0.2216], ["Se", "2e", 0.3768, 0.25, 0.0726], ["Se", "2e", 0.4082, 0.25, 0.5886], ["Se", "2e", 0.7534, 0.25, 0.1869], ["Se", "2e", 0.8786, 0.25, 0.5279]], "relaxed_in": "r²SCAN+rVV10", "starting_structure": "a calculated one from the Alexandria database"}, "ground_state": {"method": "r²SCAN+rVV10", "program": "dft", "energy_above_hull_meV_per_atom": 85, "magnetic_order": "none"}, "notes_on_the_results": {"notes": ["The undoped crystal's own electrons and holes change the coefficient by 10 μV/K or more up to 10¹⁹ per cm³ at 600 K and up to 10²⁰ at 900 K, and the second set's often at heavier doping and lower temperature too. Those values, of which some even have their sign reversed, hang on the gap, and on giving electrons and holes the same relaxation time. r²SCAN usually makes a gap too narrow. HSE06 gives these bands a gap of 0.56 eV.", "The bands have a gap of 0.37 eV, against a gap of 0.94 eV without spin–orbit coupling.", "Within 0.3 eV of their top, the valence bands have maxima at the zone-boundary point k = (0, 0, 0.5) (one valley) and at a point near k = (0, 0.11, 0.5) (2 valleys, 0.27 eV lower). Here k is in the reciprocal axes of the conventional cell. Valleys with a barrier of under 15 meV between them count as one. Where two bands cross, the interpolation can make the crossing look like a valley.", "The sums count the calculated bands' states within 1.2 eV of the band edges, with BoltzTraP2's limit on the Fermi function's argument (fd._FD_XMAX) set to 60. For the second set, our script finds the mean squared velocity at each energy in bins of 0.005 meV, on up to eight randomly shifted k-meshes.", "BoltzTraP2 interpolated the bands from 1,578 k-points that symmetry leaves distinct, and misses further points near the edges by about 1 meV. The crystal's lattice planes lie up to 11.5 Å apart, so each k-point near a band edge was put on a line of 16 across the zone, at right angles to those planes. As a check, the sums were repeated with lines of half as many, and with a Fourier series that is smoother from one line to the next, each time with other random shifts. That changes the given tables of Seebeck coefficients and conductivities by 1% or less, with a coefficient's size taken as at least 86 μV/K and at most 500. A Seebeck mass is also null where the coefficient is under 10 μV/K in size."]}, "run_times": {"this_property": ["r²SCAN single point, 2 runs (20 atoms): 25 s (18 k-points) and 33 s (80 k-points) on 4 vCPUs.", "r²SCAN single point with band energies, 3 runs (20 atoms, 18 k-points): from 30 s (bands at 31 k-points) to 63 s (bands at 44 k-points) on 4 vCPUs, summing to 2.1 min.", "r²SCAN+SOC single point with band energies, 3 runs (20 atoms, 18 k-points): from 58 s (bands at 27 k-points) to 3.1 min (bands at 87 k-points) on 16 vCPUs (Intel Xeon), summing to 6.6 min.", "r²SCAN+SOC single point with band energies, 11 runs (20 atoms, 18 k-points): from 2.0 min to 12 min (both of those: bands at 131 k-points) on 16 vCPUs (Intel Xeon), summing to 54 min.", "BoltzTraP2, band interpolation and Boltzmann transport, 3 runs (20 atoms, 15 bands): from 12 s (798 irreducible k-points) to 26 s (1,578 irreducible k-points) on 4 vCPUs (AMD EPYC), summing to 62 s.", "BoltzTraP2, band interpolation and search for valleys (20 atoms, 15 bands, 145 irreducible k-points): 2 s on 4 vCPUs (Intel Xeon).", "Together these used 17 vCPU-hours."]}}